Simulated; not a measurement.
{"series": "Ti(CH3)* + H* → Ti* + CH4*, on the clean faces of conductors", "what_changes": "the face", "about": "These values are gathered from the members' own records, and the series may have further members that aren't given here. A pair of members is compared in the methods that have both. The methods disagree on it if two put it in opposite orders, each by more than any stated margin, and it's otherwise too close to tell if one is within that margin. Signs are counted likewise. A percentage is null where the mean size is within the margin. Agreement between methods doesn't show that they're right.", "quantities": [{"quantity": "the reaction's energy, in eV", "methods_and_checks": ["Plane-wave PAW DFT. rev-vdW-DF2 made the structures and vibrations, from starts that learned potentials proposed, and r²SCAN+rVV10, optB88-vdW and RPBE are single points on those structures. optB88-vdW is close kin to rev-vdW-DF2, so their agreement shows little, and RPBE has no dispersion, so it binds large fragments too weakly. A star marks what is adsorbed. Each fragment is alone in its cell on a clean face, where a film that grows is crowded and rough. Energies are electronic, with no zero-point energy unless they say so. Against 9 binding energies of H, O and small molecules on Ru, Rh and Ir, derived from measurements, the mean absolute error was 0.33 eV (29% of the mean size) in rev-vdW-DF2, 0.49 (43%) in r²SCAN+rVV10, 0.33 (29%) in optB88-vdW and 0.29 (25%) in RPBE. In rev-vdW-DF2, all of them were too strong. RPBE's error is mostly that of NH₃ and two alkanes, which it binds too weakly or not at all. In rev-vdW-DF2, 7 differences between them of over 0.2 eV (0.61 on average) were 25% off, and 100% had the right sign. So rev-vdW-DF2 missed our pass mark (0.2 eV and 25%, with differences under 50% off and 85% right in sign). Trends between faces are barely tested. No measured case had a halogen, a precursor or a large ligand, or was on Mo or a compound. In all 26 whole reactions that were checked against tabulated enthalpies (of metal halides, carbonyls and RuO₄), all four methods put the way from the gaseous precursor to the film too far uphill, by a mean 1.6 to 1.9 eV a molecule (47% to 57% of the mean size). Their spread doesn't show this error, and how it's shared among the steps is unknown."], "members": [{"member": "Al₃Ti(110)", "rev-vdW-DF2": 0.11, "r²SCAN+rVV10": 0.15, "optB88-vdW": 0.07, "RPBE": -0.26}, {"member": "C49-TiSi₂(021)", "rev-vdW-DF2": 0.19, "r²SCAN+rVV10": 0.33, "optB88-vdW": 0.14, "RPBE": -0.12}, {"member": "C54-TiSi₂(111)", "rev-vdW-DF2": -0.01, "r²SCAN+rVV10": -0.02, "optB88-vdW": -0.02, "RPBE": -0.21}, {"member": "C54-TiSi₂(131)", "rev-vdW-DF2": 0.08, "r²SCAN+rVV10": 0.13, "optB88-vdW": 0.09, "RPBE": -0.02}, {"member": "TiN(100)", "rev-vdW-DF2": -0.13, "r²SCAN+rVV10": 0.29, "optB88-vdW": -0.06, "RPBE": -0.23}, {"member": "TiSi(210)", "rev-vdW-DF2": 0.32, "r²SCAN+rVV10": 0.26, "optB88-vdW": 0.26, "RPBE": 0.08}, {"member": "Ti₅Si₃(0001)", "note": "Ti(CH3)* has no spin in r²SCAN+rVV10, which would make the slab a stronger magnet. Its energy includes rev-vdW-DF2's change with spin less the clean slab's, of -0.05 eV. Ti(CH3)* had the program's warning on its electronic state: changed order, unconfirmed state. H* has no spin in r²SCAN+rVV10, which would make the slab a stronger magnet. Its energy includes rev-vdW-DF2's change with spin less the clean slab's, of -0.03 eV. H* had the program's warning on its electronic state: changed order, unconfirmed state. Ti* has no spin in r²SCAN+rVV10, which would make the slab a stronger magnet. Its energy includes rev-vdW-DF2's change with spin less the clean slab's, of -0.09 eV. CH4* has no spin in r²SCAN+rVV10, which would make the slab a stronger magnet. Its energy includes rev-vdW-DF2's change with spin less the clean slab's, of -0.01 eV. CH4* had the program's warning on its electronic state: unconfirmed state.", "rev-vdW-DF2": 1.31, "r²SCAN+rVV10": 1.44, "optB88-vdW": 1.27, "RPBE": 1.05}, {"member": "γ-TiAl(110)", "note": "Ti(CH3)* has a moment, but r²SCAN+rVV10 would make the whole slab a magnet. So that method ran without spin, and its energy includes rev-vdW-DF2's change with spin, of -0.01 eV. Ti(CH3)* has a moment in RPBE that differs from rev-vdW-DF2's by over 2 μB, so that energy may include the slab's own magnetism. Ti* has a moment, but r²SCAN+rVV10 would make the whole slab a magnet. So that method ran without spin, and its energy includes rev-vdW-DF2's change with spin, of -0.03 eV.", "rev-vdW-DF2": 0.58, "r²SCAN+rVV10": 0.73, "optB88-vdW": 0.54, "RPBE": 0.2}], "agreement": {"margin": 0.05, "all methods but RPBE": {"on_each_member's_sign": {"agree": 6, "disagree": 1, "too_close_to_tell": 1}, "on_each_pair's_order": {"agree": 20, "disagree": 4, "too_close_to_tell": 4}}, "all methods": {"on_each_member's_sign": {"agree": 3, "disagree": 3, "too_close_to_tell": 2}, "on_each_pair's_order": {"agree": 19, "disagree": 5, "too_close_to_tell": 4}}, "r²SCAN+rVV10 against rev-vdW-DF2": {"on_each_member's_sign": {"agree": 6, "disagree": 1, "too_close_to_tell": 1}, "on_each_pair's_order": {"agree": 21, "disagree": 4, "too_close_to_tell": 3}, "mean_difference": 0.107, "mean_absolute_difference_as_percent_of_the_mean_size": 36.6, "mean_absolute_difference_in_changes_between_members_as_percent_of_their_mean_size": 32.8}, "optB88-vdW against rev-vdW-DF2": {"on_each_member's_sign": {"agree": 7, "disagree": 0, "too_close_to_tell": 1}, "on_each_pair's_order": {"agree": 25, "disagree": 0, "too_close_to_tell": 3}, "mean_difference": -0.02, "mean_absolute_difference_as_percent_of_the_mean_size": 11.7, "mean_absolute_difference_in_changes_between_members_as_percent_of_their_mean_size": 9.4}, "RPBE against rev-vdW-DF2": {"on_each_member's_sign": {"agree": 4, "disagree": 2, "too_close_to_tell": 2}, "on_each_pair's_order": {"agree": 23, "disagree": 1, "too_close_to_tell": 4}, "mean_difference": -0.245, "mean_absolute_difference_as_percent_of_the_mean_size": 71.8, "mean_absolute_difference_in_changes_between_members_as_percent_of_their_mean_size": 26.5}}}, {"quantity": "the barrier, as the rise from the reactants to the highest of them, the top and the products, in eV", "methods_and_checks": ["Plane-wave PAW DFT. rev-vdW-DF2 made the structures and vibrations, from starts that learned potentials proposed, and r²SCAN+rVV10, optB88-vdW and RPBE are single points on those structures. optB88-vdW is close kin to rev-vdW-DF2, so their agreement shows little, and RPBE has no dispersion, so it binds large fragments too weakly. A star marks what is adsorbed. Each fragment is alone in its cell on a clean face, where a film that grows is crowded and rough. Energies are electronic, with no zero-point energy unless they say so. Against 15 barriers of small molecules on Ru, Rh, Ir and NiAl, derived from measurements (three are those of functionals that match molecular beams, one of them RPBE), the mean absolute error was 0.41 eV (46% of the mean size) in rev-vdW-DF2, 0.50 (55%) in r²SCAN+rVV10, 0.35 (39%) in optB88-vdW and 0.16 (18%) in RPBE. On average rev-vdW-DF2 put the 7 from the gas 0.56 eV (77%) too low, the 5 splittings on the surface 0.29 eV (31%) too low and the 3 recombinations 0.28 eV (22%) too high. In rev-vdW-DF2, 29 differences between them of over 0.2 eV (0.87 on average) were 58% off, and 86% had the right sign. So rev-vdW-DF2 missed our pass mark (0.2 eV and 25%, with differences under 50% off and 85% right in sign). RPBE met it. Trends between faces are barely tested. No measured case had a halogen, a precursor or a large ligand, or was on Mo or a silicide. In all 26 whole reactions that were checked against tabulated enthalpies (of metal halides, carbonyls and RuO₄), all four methods put the way from the gaseous precursor to the film too far uphill, by a mean 1.6 to 1.9 eV a molecule (47% to 57% of the mean size). Their spread doesn't show this error, and how it's shared among the steps is unknown."], "members": [{"member": "Al₃Ti(110)", "rev-vdW-DF2": 0.42, "r²SCAN+rVV10": 0.6, "optB88-vdW": 0.44, "RPBE": 0.23}, {"member": "C49-TiSi₂(021)", "rev-vdW-DF2": 0.95, "r²SCAN+rVV10": 1.05, "optB88-vdW": 0.93, "RPBE": 0.77}, {"member": "C54-TiSi₂(111)", "rev-vdW-DF2": 0.39, "r²SCAN+rVV10": 0.42, "optB88-vdW": 0.43, "RPBE": 0.39}, {"member": "C54-TiSi₂(131)", "rev-vdW-DF2": 0.88, "r²SCAN+rVV10": 0.92, "optB88-vdW": 0.94, "RPBE": 0.81}, {"member": "TiN(100)", "note": "The minimum just before the top, with the reactants side by side, lies 1.38 eV below them apart, so the barrier from there is that much higher.", "rev-vdW-DF2": 0.21, "r²SCAN+rVV10": 0.46, "optB88-vdW": 0.29, "RPBE": 0.07}, {"member": "TiSi(210)", "rev-vdW-DF2": 0.53, "r²SCAN+rVV10": 0.65, "optB88-vdW": 0.52, "RPBE": 0.33}, {"member": "Ti₅Si₃(0001)", "note": "Ti(CH3)* has no spin in r²SCAN+rVV10, which would make the slab a stronger magnet. Its energy includes rev-vdW-DF2's change with spin less the clean slab's, of -0.05 eV. Ti(CH3)* had the program's warning on its electronic state: changed order, unconfirmed state. H* has no spin in r²SCAN+rVV10, which would make the slab a stronger magnet. Its energy includes rev-vdW-DF2's change with spin less the clean slab's, of -0.03 eV. H* had the program's warning on its electronic state: changed order, unconfirmed state. Ti* has no spin in r²SCAN+rVV10, which would make the slab a stronger magnet. Its energy includes rev-vdW-DF2's change with spin less the clean slab's, of -0.09 eV. CH4* has no spin in r²SCAN+rVV10, which would make the slab a stronger magnet. Its energy includes rev-vdW-DF2's change with spin less the clean slab's, of -0.01 eV. CH4* had the program's warning on its electronic state: unconfirmed state. The top has no spin in r²SCAN+rVV10, which would make the slab a stronger magnet. Its energy includes rev-vdW-DF2's change with spin less the clean slab's, of -0.03 eV. The top had the program's warning on its electronic state: changed order, unconfirmed state. ", "rev-vdW-DF2": 1.67, "r²SCAN+rVV10": 1.76, "optB88-vdW": 1.68, "RPBE": 1.48}, {"member": "γ-TiAl(110)", "note": "Ti(CH3)* has a moment, but r²SCAN+rVV10 would make the whole slab a magnet. So that method ran without spin, and its energy includes rev-vdW-DF2's change with spin, of -0.01 eV. Ti(CH3)* has a moment in RPBE that differs from rev-vdW-DF2's by over 2 μB, so that energy may include the slab's own magnetism. Ti* has a moment, but r²SCAN+rVV10 would make the whole slab a magnet. So that method ran without spin, and its energy includes rev-vdW-DF2's change with spin, of -0.03 eV. ", "rev-vdW-DF2": 0.9, "r²SCAN+rVV10": 0.93, "optB88-vdW": 0.91, "RPBE": 0.72}], "agreement": {"margin": 0.05, "all methods but RPBE": {"on_each_member's_sign": {"agree": 8, "disagree": 0}, "on_each_pair's_order": {"agree": 22, "disagree": 0, "too_close_to_tell": 6}}, "all methods": {"on_each_member's_sign": {"agree": 8, "disagree": 0}, "on_each_pair's_order": {"agree": 21, "disagree": 2, "too_close_to_tell": 5}}, "r²SCAN+rVV10 against rev-vdW-DF2": {"on_each_member's_sign": {"agree": 8, "disagree": 0}, "on_each_pair's_order": {"agree": 23, "disagree": 0, "too_close_to_tell": 5}, "mean_difference": 0.105, "mean_absolute_difference_as_percent_of_the_mean_size": 14.1, "mean_absolute_difference_in_changes_between_members_as_percent_of_their_mean_size": 17.2}, "optB88-vdW against rev-vdW-DF2": {"on_each_member's_sign": {"agree": 8, "disagree": 0}, "on_each_pair's_order": {"agree": 24, "disagree": 0, "too_close_to_tell": 4}, "mean_difference": 0.0238, "mean_absolute_difference_as_percent_of_the_mean_size": 4.2, "mean_absolute_difference_in_changes_between_members_as_percent_of_their_mean_size": 7.8}, "RPBE against rev-vdW-DF2": {"on_each_member's_sign": {"agree": 8, "disagree": 0}, "on_each_pair's_order": {"agree": 23, "disagree": 1, "too_close_to_tell": 4}, "mean_difference": -0.144, "mean_absolute_difference_as_percent_of_the_mean_size": 19.3, "mean_absolute_difference_in_changes_between_members_as_percent_of_their_mean_size": 14.5}}}]}